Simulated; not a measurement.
{"material": "amorphous Ti₀.₅Y₀.₅O₁.₂₇N₀.₃₂ on monolayer MoS₂", "family": "amorphous insulators on monolayer channels", "design": {"channel": "MoS2", "host": "Y", "guest": "Ti", "share": 0.5, "nitrogen": 0.2}, "what": "one periodic stack of amorphous Ti₀.₅Y₀.₅O₁.₂₇N₀.₃₂ and monolayer MoS₂, with two interfaces", "formula": "Mo12Ti22Y22H8N14O60S24", "method": "A stack is periodic, with one perfect trigonal prismatic sheet of 12 formula units between the two faces of a film of the insulator. The film was melted and quenched alone by the learned potential PET-MAD, with every mass set to 25 u, and four hydrogens on each face, which extra anions balance (two H₂O in an oxide). Restraints kept it within 21 Å, the anions apart, and each hydrogen on an anion near its face. That potential, with D3's dispersion, laid the sheet on the film and set the stack's height. Then r²SCAN+rVV10 relaxed its atoms for up to about eight steps at Γ, and r²SCAN at one other k-point lined up the sheet and the film's middle by the potentials at their atoms. The insulator's edges are medians over 6 cells of the glass alone, which PET-MAD quenched and r²SCAN relaxed. They are from PBE0 with 1/ε∞ of exact exchange, in one snapshot of PET-MAD's zero-point and 300 K vibrations. The sheet is cut from the 2H crystal, as r²SCAN+rVV10 relaxes that. Its edges are the free sheet's in HSE06, each moved as spin–orbit coupling moves r²SCAN's. The code is our DFT code, but for the crystal, the spin–orbit shifts and the glass's ε∞, which are VASP's.", "check_against_measurements": {"summary": "This method failed its check, against 20 barriers for holes by photoemission on MoS₂ and WS₂ of one or more layers. A change of insulator was 1.31 eV off (root mean square), where 0.5 was allowed and predicting no change gives 1.28. The values were 1.0 eV off, and the worst, one each of TiO₂ and ZnO, 2.5 eV. Three changes of channel on silica were 0.95 eV off, against 0.57. Six conduction edges by internal photoemission were from 0.4 eV too low to 1.4 eV too high. These figures are from before hydrogen was tethered to the anions in the melt. The channel's gap, which the barrier for electrons subtracts, is unchecked, as are the density, the permittivity and the bonds.", "properties": {}}, "caveats": ["The barriers rest on the dipoles of the film's faces, which the potential and the assumed amount of hydrogen set, and the standard errors leave that out. The potential feels no long-range field, and nothing keeps a film unpolarised. So a stack's barriers are for the film's middle, between faces whose own can differ by 2 eV. An insulator that is grown on a sheet may meet it quite differently, and its screening of the sheet's gap isn't included.", "A stack has a gap if r²SCAN gives it over 0.3 eV at its one k-point. The others are averaged in, and the mean is unsound if they are the majority.", "By our own rule, a cell is partly crystallised if its cations' strongest Bragg peak is over half a perfect crystal's. Glassy ones have 0.15 to 0.4 of it, and some lie between.", "The hybrid's gaps of these glasses can miss those of real films by about 2 eV either way. Silica's is 9.9 eV against a measured 8.9 (Afanas'ev and Stesmans, 2000).", "The quick quench leaves defects in some films, such as molecules of water, or silicon with under four anions."], "against_photoemission": "This very pair wasn't compared. In the check's TiO₂ on monolayer MoS₂, the barrier for holes is within 0.1 eV of one group's measured value. In the check's TiO₂ on multilayer MoS₂, the barrier for holes is 2.49 eV above one group's measured value. Those two groups' measurements conflict by about 2.5 eV, once the calculated change with thickness is allowed for. Nitrogen moves the valence edge, and this design may miss by another amount.", "this_stack": {"electron_barrier_ev": 1.07, "hole_barrier_ev": 1.087, "r2scan_gap_at_one_k_point_ev": 1.871}, "mean_of_all_stacks": {"electron_barrier_ev": 2.065, "hole_barrier_ev": 0.09, "percent_with_a_gap": 100.0}, "partly_crystallised": false, "strongest_bragg_peak_of_the_cations": 0.342, "closest_pair_across_without_hydrogen": {"atoms": "S–O", "angstrom": 2.95}, "hydrogens_on_no_anion": 0, "oxygens_with_two_or_more_hydrogens": 0, "quench_ps": 13.8, "structure_from_learned_potential": {"lattice_angstrom": [[11.0, 0.0, 0.0], [-5.5, 9.526, 0.0], [0.0, 0.0, 24.658]], "sites_fractional": [["Mo", 0.1749, 0.6627, 0.0597], ["S", 0.8441, 0.3296, 0.9955], ["S", 0.8394, 0.3282, 0.1219], ["Mo", 0.3415, 0.9952, 0.0578], ["S", 0.0091, 0.6612, 0.9957], ["S", 0.0067, 0.6618, 0.1218], ["Mo", 0.1744, 0.1618, 0.0586], ["S", 0.8409, 0.8283, 0.9955], ["S", 0.8409, 0.8279, 0.1216], ["Mo", 0.3424, 0.4948, 0.0596], ["S", 0.008, 0.1629, 0.9961], ["S", 0.0072, 0.1608, 0.1225], ["Mo", 0.5076, 0.8277, 0.0576], ["S", 0.176, 0.4957, 0.9985], ["S", 0.1752, 0.4958, 0.123], ["Mo", 0.5086, 0.3285, 0.0578], ["S", 0.174, 0.9955, 0.9951], ["S", 0.173, 0.9941, 0.1204], ["Mo", 0.6748, 0.6611, 0.0584], ["S", 0.3408, 0.3287, 0.9957], ["S", 0.3421, 0.3272, 0.1217], ["Mo", 0.8408, 0.9947, 0.0588], ["S", 0.5073, 0.6597, 0.9953], ["S", 0.5094, 0.663, 0.1217], ["Mo", 0.6763, 0.1615, 0.0575], ["S", 0.3396, 0.8272, 0.9952], ["S", 0.343, 0.8307, 0.1218], ["Mo", 0.8413, 0.4948, 0.0584], ["S", 0.5085, 0.1619, 0.9943], ["S", 0.5118, 0.1625, 0.1196], ["Mo", 0.0072, 0.8276, 0.0581], ["S", 0.6752, 0.4952, 0.995], ["S", 0.6744, 0.4946, 0.1213], ["Mo", 0.0074, 0.3281, 0.06], ["S", 0.6756, 0.9942, 0.9946], ["S", 0.6732, 0.9939, 0.1205], ["Ti", 0.7232, 0.7096, 0.7792], ["O", 0.5685, 0.7271, 0.6897], ["O", 0.4873, 0.9556, 0.4065], ["Y", 0.6532, 0.4036, 0.6929], ["Y", 0.5959, 0.1566, 0.8175], ["N", 0.7368, 0.2621, 0.4434], ["O", 0.8254, 0.8304, 0.3986], ["O", 0.047, 0.097, 0.3542], ["O", 0.5918, 0.5326, 0.7498], ["O", 0.6492, 0.8183, 0.8082], ["Y", 0.579, 0.116, 0.2555], ["Ti", 0.0091, 0.6865, 0.5305], ["O", 0.4185, 0.0795, 0.3382], ["O", 0.5893, 0.572, 0.3469], ["N", 0.2343, 0.1484, 0.7098], ["Ti", 0.7485, 0.6291, 0.3914], ["O", 0.3491, 0.4111, 0.8517], ["O", 0.955, 0.1302, 0.7084], ["O", 0.7689, 0.1664, 0.7728], ["O", 0.0117, 0.5295, 0.3264], ["Y", 0.2347, 0.0778, 0.3044], ["Y", 0.779, 0.7726, 0.645], ["O", 0.0923, 0.899, 0.3712], ["O", 0.6327, 0.7017, 0.5723], ["Y", 0.3618, 0.8087, 0.47], ["Ti", 0.3057, 0.2034, 0.5114], ["O", 0.9678, 0.2954, 0.3908], ["N", 0.1527, 0.8324, 0.5799], ["O", 0.5966, 0.3567, 0.3852], ["O", 0.2945, 0.5866, 0.4805], ["O", 0.3114, 0.4728, 0.7479], ["Ti", 0.861, 0.2155, 0.475], ["O", 0.6462, 0.3386, 0.2826], ["Ti", 0.3734, 0.8925, 0.3411], ["N", 0.3148, 0.1309, 0.5894], ["Ti", 0.8555, 0.1152, 0.2703], ["O", 0.3375, 0.0152, 0.4972], ["Y", 0.2045, 0.4581, 0.5551], ["Y", 0.9237, 0.1481, 0.6179], ["O", 0.5981, 0.3612, 0.8359], ["Ti", 0.4936, 0.8397, 0.825], ["Y", 0.7301, 0.7981, 0.4933], ["Ti", 0.2507, 0.4806, 0.8262], ["N", 0.8219, 0.5114, 0.5307], ["Ti", 0.2849, 0.2437, 0.643], ["O", 0.8875, 0.7088, 0.3179], ["O", 0.0794, 0.3118, 0.8001], ["O", 0.3497, 0.3032, 0.313], ["O", 0.1069, 0.8501, 0.7165], ["O", 0.0365, 0.3623, 0.4928], ["Ti", 0.08, 0.9669, 0.5674], ["O", 0.8484, 0.6224, 0.6725], ["O", 0.4998, 0.8894, 0.3008], ["Ti", 0.5357, 0.3913, 0.3211], ["N", 0.6631, 0.5812, 0.458], ["O", 0.5494, 0.7608, 0.439], ["O", 0.8136, 0.4407, 0.7567], ["Y", 0.7242, 0.9751, 0.7337], ["N", 0.763, 0.1226, 0.2167], ["O", 0.1589, 0.2985, 0.6196], ["Y", 0.4286, 0.5255, 0.4344], ["O", 0.7244, 0.9668, 0.6419], ["O", 0.8654, 0.5489, 0.4066], ["N", 0.4593, 0.4227, 0.6498], ["O", 0.5198, 0.2161, 0.7368], ["Y", 0.5775, 0.4655, 0.5625], ["O", 0.3676, 0.4007, 0.5218], ["Y", 0.9507, 0.3418, 0.7374], ["O", 0.2034, 0.835, 0.2919], ["O", 0.0255, 0.9741, 0.2592], ["O", 0.7369, 0.1356, 0.3237], ["O", 0.8584, 0.3939, 0.8645], ["O", 0.1171, 0.691, 0.4775], ["O", 0.5422, 0.3083, 0.4979], ["O", 0.8272, 0.034, 0.457], ["Y", 0.797, 0.3457, 0.3533], ["O", 0.8915, 0.3234, 0.6504], ["Ti", 0.9557, 0.6749, 0.7365], ["O", 0.0439, 0.5417, 0.583], ["O", 0.2282, 0.7372, 0.3826], ["N", 0.953, 0.8312, 0.5154], ["Y", 0.6709, 0.935, 0.3782], ["O", 0.3359, 0.674, 0.833], ["Ti", 0.1016, 0.2887, 0.3478], ["O", 0.0339, 0.2911, 0.2827], ["Y", 0.1656, 0.6919, 0.6482], ["O", 0.4933, 0.9377, 0.7635], ["N", 0.1141, 0.1221, 0.522], ["O", 0.1148, 0.4631, 0.8801], ["Ti", 0.9174, 0.8877, 0.3263], ["N", 0.3605, 0.0936, 0.2275], ["O", 0.2853, 0.181, 0.4353], ["Ti", 0.8422, 0.38, 0.5856], ["O", 0.5347, 0.9756, 0.8712], ["Y", 0.4031, 0.3189, 0.7845], ["Ti", 0.7252, 0.4281, 0.4678], ["O", 0.0675, 0.593, 0.7252], ["Y", 0.5142, 0.8221, 0.6163], ["N", 0.9896, 0.9729, 0.6315], ["O", 0.2432, 0.4508, 0.3792], ["O", 0.3483, 0.0878, 0.8138], ["O", 0.7813, 0.9208, 0.3033], ["O", 0.3752, 0.9066, 0.6477], ["Y", 0.1058, 0.5159, 0.4246], ["Ti", 0.3418, 0.9742, 0.5737], ["N", 0.8488, 0.8469, 0.7318], ["Ti", 0.7824, 0.4794, 0.8264], ["N", 0.8626, 0.6726, 0.8074], ["Y", 0.0484, 0.013, 0.4411], ["O", 0.6728, 0.3531, 0.6099], ["Ti", 0.0745, 0.735, 0.3403], ["O", 0.4598, 0.8949, 0.5462], ["Ti", 0.034, 0.0115, 0.7054], ["Ti", 0.4184, 0.5489, 0.6879], ["Y", 0.3405, 0.0063, 0.724], ["O", 0.8167, 0.2155, 0.5514], ["Y", 0.4778, 0.1486, 0.4289], ["O", 0.3205, 0.6081, 0.6343], ["H", 0.3049, 0.0073, 0.2038], ["H", 0.0045, 0.9177, 0.2268], ["H", 0.0573, 0.5069, 0.2978], ["H", 0.374, 0.1752, 0.2038], ["H", 0.1536, 0.5389, 0.9059], ["H", 0.9591, 0.4197, 0.8728], ["H", 0.0205, 0.2631, 0.8307], ["H", 0.2917, 0.0376, 0.8446]]}, "structure_after_r2scan": {"lattice_angstrom": [[11.0, 0.0, 0.0], [-5.5, 9.526, 0.0], [0.0, 0.0, 24.658]], "sites_fractional": [["Mo", 0.2144, 0.6474, 0.0383], ["S", 0.8829, 0.3136, 0.9754], ["S", 0.8813, 0.3143, 0.1017], ["Mo", 0.3819, 0.9812, 0.0375], ["S", 0.0479, 0.6463, 0.9741], ["S", 0.0473, 0.6479, 0.1011], ["Mo", 0.2151, 0.1479, 0.0375], ["S", 0.8808, 0.8146, 0.9741], ["S", 0.8821, 0.8147, 0.101], ["Mo", 0.3815, 0.4812, 0.0377], ["S", 0.0484, 0.1486, 0.9744], ["S", 0.0484, 0.147, 0.1015], ["Mo", 0.5483, 0.8148, 0.0376], ["S", 0.2143, 0.4811, 0.9748], ["S", 0.2156, 0.4815, 0.1016], ["Mo", 0.5483, 0.3151, 0.0381], ["S", 0.2154, 0.9813, 0.9738], ["S", 0.2138, 0.9799, 0.1001], ["Mo", 0.7146, 0.6483, 0.0379], ["S", 0.3821, 0.3147, 0.9744], ["S", 0.381, 0.3143, 0.1012], ["Mo", 0.8814, 0.9812, 0.0378], ["S", 0.5479, 0.6479, 0.9741], ["S", 0.548, 0.6481, 0.1011], ["Mo", 0.7153, 0.1476, 0.0381], ["S", 0.38, 0.8128, 0.975], ["S", 0.3819, 0.8152, 0.1013], ["Mo", 0.8812, 0.4806, 0.0378], ["S", 0.5492, 0.1498, 0.9748], ["S", 0.5486, 0.1477, 0.1013], ["Mo", 0.0477, 0.8138, 0.037], ["S", 0.7146, 0.4821, 0.9747], ["S", 0.715, 0.4817, 0.1013], ["Mo", 0.0486, 0.3145, 0.0386], ["S", 0.7152, 0.9814, 0.9743], ["S", 0.7149, 0.9806, 0.1012], ["Ti", 0.7219, 0.7229, 0.7909], ["O", 0.555, 0.7231, 0.6952], ["O", 0.4749, 0.9615, 0.4132], ["Y", 0.6472, 0.408, 0.7017], ["Y", 0.5864, 0.166, 0.8277], ["N", 0.7254, 0.2633, 0.4511], ["O", 0.8187, 0.8336, 0.4068], ["O", 0.036, 0.0995, 0.3617], ["O", 0.6076, 0.5369, 0.768], ["O", 0.6357, 0.8245, 0.8164], ["Y", 0.5695, 0.1164, 0.2617], ["Ti", 0.9987, 0.6916, 0.5377], ["O", 0.4075, 0.083, 0.3421], ["O", 0.5805, 0.5736, 0.3541], ["N", 0.2266, 0.1542, 0.7153], ["Ti", 0.7388, 0.6313, 0.399], ["O", 0.3536, 0.446, 0.8575], ["O", 0.9478, 0.1378, 0.7174], ["O", 0.7667, 0.1759, 0.7848], ["O", 0.0015, 0.5328, 0.333], ["Y", 0.2269, 0.0803, 0.3034], ["Y", 0.7674, 0.7772, 0.6538], ["O", 0.0874, 0.9061, 0.375], ["O", 0.6262, 0.711, 0.5795], ["Y", 0.3509, 0.8132, 0.4767], ["Ti", 0.296, 0.2119, 0.5182], ["O", 0.9544, 0.2971, 0.3983], ["N", 0.1405, 0.8389, 0.5874], ["O", 0.5872, 0.3583, 0.3913], ["O", 0.2833, 0.5903, 0.4857], ["O", 0.3056, 0.4925, 0.7514], ["Ti", 0.8506, 0.22, 0.4832], ["O", 0.6397, 0.3417, 0.289], ["Ti", 0.3632, 0.8968, 0.3474], ["N", 0.3068, 0.1383, 0.5953], ["Ti", 0.842, 0.1122, 0.2764], ["O", 0.3212, 0.0183, 0.5032], ["Y", 0.1929, 0.4626, 0.56], ["Y", 0.9158, 0.1593, 0.6296], ["O", 0.5576, 0.3535, 0.8453], ["Ti", 0.4785, 0.8439, 0.8312], ["Y", 0.7204, 0.8038, 0.4993], ["Ti", 0.2489, 0.4963, 0.8244], ["N", 0.8118, 0.5136, 0.5378], ["Ti", 0.2788, 0.2511, 0.6497], ["O", 0.8807, 0.715, 0.3241], ["O", 0.1158, 0.2871, 0.8034], ["O", 0.3431, 0.3033, 0.3164], ["O", 0.097, 0.8569, 0.7252], ["O", 0.026, 0.3701, 0.4989], ["Ti", 0.0679, 0.9729, 0.5746], ["O", 0.8429, 0.6309, 0.6819], ["O", 0.4897, 0.8914, 0.3084], ["Ti", 0.5275, 0.3936, 0.3268], ["N", 0.6514, 0.5842, 0.4654], ["O", 0.5386, 0.7663, 0.4455], ["O", 0.8052, 0.4469, 0.7663], ["Y", 0.7165, 0.9853, 0.7436], ["N", 0.7466, 0.1137, 0.2226], ["O", 0.1539, 0.3091, 0.6282], ["Y", 0.4185, 0.5298, 0.4399], ["O", 0.7139, 0.9744, 0.6521], ["O", 0.853, 0.5489, 0.4137], ["N", 0.4538, 0.4302, 0.6581], ["O", 0.5079, 0.2222, 0.7457], ["Y", 0.5712, 0.4725, 0.5686], ["O", 0.359, 0.4085, 0.5291], ["Y", 0.9545, 0.3486, 0.754], ["O", 0.1964, 0.8407, 0.2954], ["O", 0.0097, 0.9835, 0.2646], ["O", 0.726, 0.1384, 0.3296], ["O", 0.7839, 0.364, 0.8709], ["O", 0.1068, 0.6945, 0.4851], ["O", 0.532, 0.3131, 0.5047], ["O", 0.8138, 0.0375, 0.4649], ["Y", 0.7866, 0.3476, 0.3593], ["O", 0.8838, 0.3361, 0.6627], ["Ti", 0.9488, 0.6793, 0.7467], ["O", 0.0329, 0.5486, 0.5901], ["O", 0.2162, 0.7425, 0.3885], ["N", 0.943, 0.836, 0.523], ["Y", 0.6612, 0.9438, 0.3862], ["O", 0.313, 0.6838, 0.8404], ["Ti", 0.0862, 0.2894, 0.3551], ["O", 0.018, 0.2915, 0.29], ["Y", 0.1508, 0.6973, 0.6556], ["O", 0.4871, 0.9451, 0.7697], ["N", 0.1047, 0.1288, 0.5286], ["O", 0.0544, 0.46, 0.8411], ["Ti", 0.9082, 0.8924, 0.3343], ["N", 0.3555, 0.0946, 0.2255], ["O", 0.2774, 0.1902, 0.4419], ["Ti", 0.8345, 0.387, 0.5959], ["O", 0.5219, 0.9787, 0.8775], ["Y", 0.3755, 0.3124, 0.7941], ["Ti", 0.7163, 0.4306, 0.4749], ["O", 0.0608, 0.5999, 0.7334], ["Y", 0.5074, 0.834, 0.6227], ["N", 0.9778, 0.9793, 0.6392], ["O", 0.2307, 0.4517, 0.3855], ["O", 0.3275, 0.0837, 0.8204], ["O", 0.7692, 0.9229, 0.3126], ["O", 0.3625, 0.911, 0.654], ["Y", 0.094, 0.5208, 0.4304], ["Ti", 0.329, 0.9786, 0.5802], ["N", 0.8391, 0.8559, 0.7407], ["Ti", 0.7389, 0.482, 0.8287], ["N", 0.8578, 0.681, 0.8191], ["Y", 0.0445, 0.0165, 0.4475], ["O", 0.6635, 0.3607, 0.6181], ["Ti", 0.0671, 0.7403, 0.3437], ["O", 0.4496, 0.9039, 0.5526], ["Ti", 0.0259, 0.0167, 0.7131], ["Ti", 0.3991, 0.5548, 0.6873], ["Y", 0.3327, 0.0119, 0.7314], ["O", 0.8144, 0.2252, 0.5614], ["Y", 0.4649, 0.1539, 0.4349], ["O", 0.3094, 0.6178, 0.636], ["H", 0.3001, 0.0071, 0.2023], ["H", 0.982, 0.9261, 0.2324], ["H", 0.0463, 0.5063, 0.3051], ["H", 0.3747, 0.175, 0.1998], ["H", 0.0681, 0.5482, 0.8552], ["H", 0.8774, 0.3744, 0.8674], ["H", 0.065, 0.241, 0.836], ["H", 0.2689, 0.0282, 0.85]]}, "definitions": "The barrier for holes is the channel's valence edge less the insulator's, and that for electrons is the insulator's conduction edge less the channel's. By our own rule, the glass's valence edge passes over one filled level for every 20 anions, which in oxides usually puts it 0.2 to 0.7 eV under the highest, and with nitrogen can put it further. Its conduction edge passes over up to as many empty levels that are spread over fewer than ten atoms.", "run_times": ["r²SCAN and HSE06 on the channel in our DFT code, 2 runs (3 to 12 atoms): 8 to 30 s each on 16 vCPUs (AMD EPYC, Intel Xeon).", "melt, quench and vibrations of the glass with PET-MAD, 6 runs (104 atoms): 1,486 to 3,245 s each on 4 vCPUs (AMD EPYC).", "r²SCAN relaxation of the glass in our DFT code, 6 runs (104 atoms): 222 to 560 s each on 16 vCPUs (AMD EPYC).", "levels of the glass in our DFT code, once with HSE06 and twice with dielectric-dependent PBE0, 6 runs (104 atoms): 264 to 636 s each on 16 vCPUs (AMD EPYC, Intel Xeon).", "melt and quench of the film with PET-MAD, 16 runs (126 atoms): 1,068 to 2,293 s each on 4 vCPUs (AMD EPYC, Intel Xeon).", "relaxation of the sheet on the film with PET-MAD and D3, 16 runs (162 atoms): 354 to 714 s each on 4 vCPUs (AMD EPYC, Intel Xeon).", "r²SCAN+rVV10 relaxation of the stack in our DFT code, 16 runs (162 atoms): 73 to 143 s each on 16 vCPUs (AMD EPYC, Intel Xeon)."]}